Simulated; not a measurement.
{"formula": "In2O(PO4)", "space_group": "P-1", "property": "band gap under pressure", "method": {"name": "r²SCAN, from cells of slightly less and more volume with the shape and atoms relaxed, at 0 K", "program": "dft", "known_error": "In our tests of r²SCAN on nine mostly stiff crystals without moments, the gap's dE/d ln V was on average 1.0 eV from the measured one and its dE/dP 7 meV per GPa, though a soft crystal's error per GPa can be many times that."}, "notes": ["The remaining notes are on the crystal's structure and ground state.", "The gap in r²SCAN is typically 20 to 30% too narrow, by our tests."], "structure": {"cell": {"a": 5.259, "b": 6.368, "c": 6.832, "alpha": 107.64, "beta": 109.26, "gamma": 95.76}, "sites": [["In", "2i", 0.0693, 0.2878, 0.0127], ["In", "2i", 0.3332, 0.8689, 0.7297], ["P", "2i", 0.334, 0.3195, 0.6042], ["O", "2i", 0.1014, 0.3064, 0.3896], ["O", "2i", 0.2085, 0.1752, 0.7112], ["O", "2i", 0.2559, 0.9865, 0.0359], ["O", "2i", 0.4216, 0.7674, 0.4375], ["O", "2i", 0.4434, 0.5639, 0.7749]], "relaxed_in": "r²SCAN", "starting_structure": "a measured one from the Crystallography Open Database"}, "values": {"gap_slope_with_pressure_meV_per_GPa": 69.1, "gap_slope_with_log_volume_eV": -6.51, "least_direct_gap_slope_with_log_volume_eV": -7.51, "hydrostatic_bulk_modulus_GPa": 94.3}, "ground_state": {"method": "r²SCAN", "program": "dft", "energy_above_hull_meV_per_atom": 0, "band_gap_eV": 2.74, "magnetic_order": "none"}, "notes_on_the_results": {"notes": ["With 2% less and more volume (steps of 0.02 in ln V), and the shape and atoms relaxed, the pressure changes by +1.98 and −1.79 GPa, which is a bulk modulus of 94.3 GPa. Each 1% of volume changes a by 0.31%, b by 0.24% and c by 0.48%, and the angles too.", "The r²SCAN gap changes by +127 meV when squeezed and by −133 meV when stretched, so dE/d ln V is −6.51 eV and dE/dP is 69.1 meV per GPa.", "The least direct gap changes by +148 meV when squeezed and by −152 meV when stretched, so its dE/d ln V is −7.51 eV and its dE/dP is 79.6 meV per GPa."]}, "run_times": {"this_property": ["r²SCAN relaxation in a fixed cell, 9 runs (16 atoms, 210 k-points): from 14 s (2 steps) to 33 s (6 steps) on 16 vCPUs (AMD EPYC), summing to 3.9 min.", "r²SCAN single point with band energies, 3 runs (16 atoms, 48 k-points, bands at 79 k-points): 6 to 8 s each on 16 vCPUs (AMD EPYC), summing to 22 s.", "Together these used 68 vCPU-minutes."]}}